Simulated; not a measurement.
{"formula": "SrGaAl", "space_group": "P4/nmm", "property": "Bader charges", "method": {"name": "r²SCAN, with Bader's analysis of the density", "program": "our DFT code", "known_error": "In our tests on over 100 crystals, our DFT code's and VASP's mean charges of an element differed by 0.01 e in the median, and by about 0.3 e at most, in perchlorates, where our DFT code's match a calculation with all the electrons."}, "notes": ["A Bader charge is not an oxidation state: in a salt it's usually smaller, and in an alloy it also counts how the atoms share the space.", "Our own script averages the atoms' charges, and gives any maximum of the density on a bond between two like atoms of a non-metal or metalloid to those atoms.", "Electrons between the atoms, as in an electride, count as an atom's unless the density has a maximum there."], "values": {"mean_charges_e": {"Sr": 1.27, "Ga": -1.76, "Al": 0.49}, "mean_basin_volumes_Å3": {"Sr": 22.0, "Ga": 35.7, "Al": 16.8}}, "structure": {"origin_choice": 2, "cell": {"a": 4.385, "c": 7.754}, "sites": [["Sr", "2c", 0.25, 0.25, 0.3267], ["Ga", "2c", 0.25, 0.25, 0.7939], ["Al", "2a", 0.75, 0.25, 0]], "relaxed_in": "r²SCAN", "starting_structure": "a calculated one from the Alexandria database"}, "ground_state": {"method": "r²SCAN", "program": "our DFT code", "energy_above_hull_meV_per_atom": 0, "magnetic_order": "none"}, "run_times": {"this_property": ["Our DFT code, r²SCAN single point with Bader charges (6 atoms, 576 k-points): 12 s on 4 vCPUs (AMD EPYC)."]}}